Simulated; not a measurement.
{"formula": "Tl3Y3TiS8", "space_group": "R-3m", "property": "relaxed structure and formation energy", "method": {"name": "r²SCAN+rVV10", "program": "our DFT code"}, "notes": ["A learned potential took the relaxation's first steps, and DFT finished it. No distortion of lower symmetry was looked for, except any that an order of spins or orbitals brings, so the crystal may be unstable against one.", "The values with spin–orbit coupling rest on a further run, with no atom moved. All the others leave it out. In our tests on six compounds, our DFT code and VASP differed by 0.01 eV per atom on average in the coupling's effect on the formation energy.", "The hull is built from a list of measured and predicted phases of these elements, in the same method. Most of those were relaxed by a learned potential and then loosely by DFT, which in a few left the potential's cell as it was.", "In our tests the cohesive energies of 22 transition metals missed by 0.4 eV per atom on average, and a compound carries its elements' errors in proportion.", "Without spin–orbit coupling, which lowers free atoms of Tl, Pb, Bi and Po, the cohesive energy is too high.", "A label such as S1 counts that element's sites, in the structure's order.", "Our list of phases has no other structure of this formula, so none was compared.", "Without spin–orbit coupling, a narrow gap in r²SCAN+rVV10 of a compound of Sb, Te, Hg or Tl can be too wide as well as too narrow."], "caution": "Some of these results are doubtful; see the notes after them.", "values": {"formation_energy_eV_per_atom": -1.652, "energy_above_hull_meV_per_atom": 40, "cohesive_energy_eV_per_atom": 4.96, "band_gap_eV": 0.56, "gap_is_direct": true, "least_direct_gap_eV": 0.56, "density_g_per_cm3": 5.04, "volume_Å3_per_atom": 26.01, "magnetic_order": "none", "formation_energy_with_spin_orbit_eV_per_atom": -1.621, "band_gap_with_spin_orbit_eV": 0.54, "least_direct_gap_with_spin_orbit_eV": 0.54, "dimensions_of_bonding": 3, "is_polar": false, "nearest_neighbours_Å": {"Ti–S": 2.49, "Y–S": 2.7, "Tl–S": 3.16}, "neighbours": {"Tl": "6 S (2 at 3.16 and 4 at 3.17 Å)", "Y": "6 S (2 at 2.70 and 4 at 2.74 Å) [YS₆ octahedron, angles 80 to 100°]", "Ti": "6 S at 2.49 Å [TiS₆ octahedron]", "S1": "3 Y at 2.70 Å and 3 Tl at 3.16 Å", "S2": "1 Ti at 2.49 Å, 2 Y at 2.74 Å and 2 Tl at 3.17 Å"}, "shortest_distances_of_other_pairs_Å": {"Tl–Tl": 3.88, "Y–Y": 3.88, "Y–Ti": 3.88}, "lowest_mixture_of_other_formulas": [{"formula": "TlYS2", "space_group": "R-3m", "share_of_atoms": 0.8, "formation_energy_eV_per_atom": -1.736, "structure_is_from": "the Materials Project"}, {"formula": "TiS2", "space_group": "P-3m1", "share_of_atoms": 0.2, "formation_energy_eV_per_atom": -1.515, "structure_is_from": "the Materials Project"}], "energy_above_that_mixture_meV_per_atom": 40}, "structure": {"cell": {"a": 7.756, "c": 22.466}, "sites": [["Tl", "9d", 0.5, 0, 0.5], ["Y", "9e", 0.5, 0, 0], ["Ti", "3a", 0, 0, 0], ["S", "6c", 0, 0, 0.2661], ["S", "18h", 0.1525, 0.8475, 0.0631]], "relaxed_in": "r²SCAN+rVV10", "before_relaxation": {"source": "a calculated one from the Alexandria database", "space_group": "R-3m", "cell": {"a": 7.815, "c": 22.755}, "sites": [["Tl", "9d", 0.5, 0, 0.5], ["Y", "9e", 0.5, 0, 0], ["Ti", "3a", 0, 0, 0], ["S", "6c", 0, 0, 0.2666], ["S", "18h", 0.1521, 0.8479, 0.0624]]}}, "notes_on_the_results": {"notes": ["With a gap as narrow as this crystal's, r²SCAN+rVV10 can put the wrong valley lowest, as it does in Ge.", "Through its 6 S, Tl shares edges with 4 Tl, 4 Y and 2 Ti, and corners with 6 Y. Through its 6 S, Y shares edges with 4 Tl, 4 Y and 2 Ti, and corners with 6 Tl. Through its 6 S, Ti shares edges with 6 Tl and 6 Y.", "The formation energy is relative to hcp Tl, hcp Y (ferromagnetic in r²SCAN+rVV10, unlike the real metal; the moments lower that metal by about 40 meV per Y atom), ω-Ti (lower in r²SCAN+rVV10 than its usual form) and orthorhombic S₈.", "No moments survive from a start with parallel spins.", "The band gap is direct, at the zone-boundary point k = (0, 0, 1.5). Here k is in the reciprocal axes of the conventional cell.", "Spin–orbit coupling changes the gap by at most a third, and on average narrows the direct gaps by under a third of the least one, so the bands are taken not to be inverted by it."], "on_the_method": {"known_error": "On compounds with a large volume per atom in our tests, it missed measured formation enthalpies by 0.06 eV per atom and volumes by 1.7% on average. Its competing phases and elements may have used any of our builds. Put on one zero, their energies agreed within 0.13 meV per atom in nine of ten, but about one magnetic run in fifty ended in another state."}}, "run_times": {"relaxation_and_ground_state": ["The learned potential PET-MAD, first guess at the structure, which DFT may not use (15 atoms): 18 s on 4 vCPUs (AMD EPYC).", "Our DFT code, r²SCAN+rVV10 single point, 2 runs (15 atoms): 11 s (50 k-points) and 14 s (25 k-points, spin-polarised) on 4 vCPUs (Intel Xeon).", "Our DFT code, r²SCAN+rVV10 relaxation (15 atoms, 25 k-points, 5 steps): 17 s on 4 vCPUs (Intel Xeon).", "Our DFT code, r²SCAN+rVV10 relaxation (15 atoms, 100 k-points, 2 steps): 7 s on 16 vCPUs (Intel Xeon).", "Our DFT code, r²SCAN+rVV10 single point with band energies (15 atoms, 4×4×4 k-mesh, bands at 60 k-points): 7 s on 16 vCPUs (AMD EPYC).", "Our DFT code, r²SCAN+rVV10 single point with band energies (15 atoms, 4×4×4 k-mesh, bands at 12 k-points): 18 s on 4 vCPUs (Intel Xeon).", "Our DFT code, r²SCAN+rVV10+SOC single point with band energies, 2 runs (15 atoms, 50 k-points): 8 s (with a search for the band edges over many further k-points) and 16 s (bands at 9 k-points) on 16 vCPUs.", "Together these used 15 vCPU-minutes."]}}